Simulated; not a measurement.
{"formula": "Ni7Ge4", "space_group": "P-6m2", "property": "electric field gradients and quadrupole couplings", "method": {"name": "r²SCAN", "program": "our DFT code", "known_error": "In our tests on 74 crystals, 83 quadrupole couplings of various elements lay typically 10% from the measured ones, and within 25% four times in five, though small ones can be far off."}, "notes": ["The gradients are for atoms at rest. Vzz is the tensor's principal value of largest size. A coupling is the size of eQVzz/h, for the isotope's tabulated quadrupole moment Q (Stone, IAEA, INDC(NDS)-0833, 2021). A site's number counts its element's sites in the structure's order.", "The gradient at Ni1, Ni2, Ni3 and Ni4 is less sure than the known error says. In our repeats of gradients over 0.3 × 10²¹ V/m² that passed our other checks, our DFT code's and VASP's sizes differed by over a quarter at 17 of 48 sites of Ni and 12 of 44 of Ir, against 4% of all others."], "caution": "Some of these results are doubtful; see the notes after them.", "values": {"sites": {"Ni1": {"Vzz_1e21_V_per_m2": 1.19, "asymmetry": 0.0, "isotope": "61Ni", "quadrupole_coupling_size_MHz": 4.67, "highest_NQR_line_MHz": 2.34}, "Ni2": {"Vzz_1e21_V_per_m2": -0.44, "asymmetry": 0.0, "isotope": "61Ni", "quadrupole_coupling_size_MHz": 1.74, "highest_NQR_line_MHz": 0.871}, "Ni3": {"Vzz_1e21_V_per_m2": -2.7, "asymmetry": 0.0, "isotope": "61Ni", "quadrupole_coupling_size_MHz": 10.6, "highest_NQR_line_MHz": 5.28}, "Ni4": {"Vzz_1e21_V_per_m2": 1.05, "asymmetry": 0.0, "isotope": "61Ni", "quadrupole_coupling_size_MHz": 4.11, "highest_NQR_line_MHz": 2.05}, "Ge1": {"Vzz_1e21_V_per_m2": 9.3, "asymmetry": 0.0, "Vzz_axis": "along c (towards a neighbouring Ni)", "isotope": "73Ge", "quadrupole_coupling_size_MHz": 44.1, "highest_NQR_line_MHz": 7.35}, "Ge2": {"Vzz_1e21_V_per_m2": -3.66, "asymmetry": 0.0, "Vzz_axis": "along c (towards a neighbouring Ni)", "isotope": "73Ge", "quadrupole_coupling_size_MHz": 17.4, "highest_NQR_line_MHz": 2.89}, "Ge3": {"Vzz_1e21_V_per_m2": 14.2, "asymmetry": 0.0, "Vzz_axis": "along c (towards a neighbouring Ni)", "isotope": "73Ge", "quadrupole_coupling_size_MHz": 67.5, "highest_NQR_line_MHz": 11.3}}}, "structure": {"cell": {"a": 3.936, "c": 9.93}, "sites": [["Ni", "1a", 0, 0, 0], ["Ni", "2h", "1/3", "2/3", 0.127], ["Ni", "2h", "1/3", "2/3", 0.3791], ["Ni", "2i", "2/3", "1/3", 0.2554], ["Ge", "1e", "2/3", "1/3", 0], ["Ge", "1f", "2/3", "1/3", 0.5], ["Ge", "2g", 0, 0, 0.2559]], "relaxed_in": "r²SCAN", "starting_structure": "a calculated one from the Alexandria database"}, "ground_state": {"method": "r²SCAN", "program": "our DFT code", "energy_above_hull_meV_per_atom": 46, "magnetic_order": "none"}, "notes_on_the_results": {"notes": ["By Löwdin's projections, Ge1's p orbital along the axis of Vzz holds 1.01 electrons, and the two across it 1.12 each on average; Ge2's p orbital along the axis of Vzz holds 1.02 electrons, and the two across it 0.98 each on average; Ge3's p orbital along the axis of Vzz holds 0.90 electrons, and the two across it 1.11 each on average. These counts move charge from anions to cations, so they compare only between sites with like neighbours, and to about 0.03 electron. In our tests such counts followed large changes of a gradient, but not always those of about 10%.", "At Ni1, Ni2, Ni3 and Ni4, a coarser mesh of k-points may change the gradient by up to a quarter, or by 0.04 × 10²¹ V/m² where it is small.", "The remaining notes are on the crystal's structure and ground state.", "Another structure of this formula, one from the Materials Project in space group Imm2, lies 20 meV per atom below the crystal."]}, "run_times": {"this_property": ["Our DFT code, r²SCAN single point with electric field gradients, 2 runs (11 atoms): 35 s (845 k-points) and 62 s (1,792 k-points) on 4 vCPUs (AMD EPYC).", "Our DFT code, r²SCAN single point (11 atoms, 845 k-points): 37 s on 4 vCPUs (AMD EPYC).", "Together these used 8.9 vCPU-minutes."]}}